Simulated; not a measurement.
{"formula": "Co2AsTe2", "space_group": "P6_3/mmc", "property": "one free layer's structure and bands, and the energy to peel it off the crystal", "method": {"name": "r²SCAN+rVV10", "program": "dft", "known_error": "In our tests its exfoliation energies lay within the wide scatter of measurements for three crystals and 35% under the one measurement for a fourth, and of gapless layers only graphene has been compared, whose work function it put 0.3 eV too low."}, "notes": ["Energies are for each Å² that the layer has in the crystal.", "The layer's values leave out spin–orbit coupling.", "The shortest contact between the crystal's layers is Te–Te.", "The layer was relaxed with about 14 Å of vacuum between its images, keeping its symmetry, and wasn't tested for distortions or unstable vibrations. Its cell is converged to about 0.3% by its stress, with any steps made between relaxations in fixed cells.", "The space group and the ground state are the bulk crystal's, as are the sizes of the errors in the later notes, though their warnings about the method hold for the layer too.", "The remaining notes are on the crystal's structure and ground state.", "r²SCAN puts the magnetic metals Cr, Fe and Co too low in energy beside many of their compounds, so this crystal's energy above the hull may be too high."], "structure": {"free_layer": {"layer_group_in_its_standard_setting": "p-6m2", "cell": {"a": 3.601, "b": 3.601, "gamma": 120.0}, "columns": ["element", "x", "y", "height_Å"], "atoms": [["Co", 0.6667, 0.3333, -1.217], ["Co", 0.6667, 0.3333, 1.217], ["As", 0.3333, 0.6667, 0.0], ["Te", 0.0, 0.0, -2.642], ["Te", 0.0, 0.0, 2.642]], "relaxed_in": "r²SCAN+rVV10"}, "bulk_crystal": {"cell": {"a": 3.662, "c": 16.312}, "sites": [["Co", "4e", 0, 0, 0.1755], ["As", "2c", "1/3", "2/3", 0.25], ["Te", "4f", "1/3", "2/3", 0.593]], "relaxed_in": "r²SCAN+rVV10", "starting_structure": "a calculated one, made by putting other elements into a structure from the Materials Project or the Crystallography Open Database and relaxing it with the learned potential PET-OMat"}}, "values": {"exfoliation_energy_meV_per_Å2": 24.4, "exfoliation_energy_meV_per_atom": 57, "layer_band_gap_eV": 0.0, "layer_states_at_fermi_level_per_eV_per_atom": 0.37, "layer_work_function_eV": 4.79, "layer_magnetic_order": "none", "layer_thickness_between_outermost_nuclei_Å": 5.28, "layer_strain_when_freed_percent": -1.7, "layer_spacing_in_the_crystal_Å": 8.16, "shortest_contact_between_layers_Å": 3.7}, "ground_state": {"method": "r²SCAN+rVV10", "program": "dft", "energy_above_hull_meV_per_atom": 43, "magnetic_order": "none"}, "run_times": {"this_property": ["r²SCAN+rVV10 single point, 5 runs (10 atoms, 900 k-points): 11 to 51 s each on 16 vCPUs (AMD EPYC), summing to 2.1 min.", "r²SCAN+rVV10 single point, 4 runs (5 atoms, 225 k-points, cell with vacuum): from 10 s to 25 s (spin-polarised) on 4 vCPUs, summing to 75 s.", "r²SCAN+rVV10 relaxation in a fixed cell, 4 runs (5 atoms, 225 k-points, cell with vacuum): from 15 s (3 steps) to 46 s (5 steps) on 4 vCPUs, summing to 1.7 min.", "r²SCAN+rVV10 single point with band energies (5 atoms, 225 k-points, bands at 111 k-points, cell with vacuum): 68 s on 4 vCPUs (Intel Xeon).", "Together these used 50 vCPU-minutes."]}}